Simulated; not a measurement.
{"formula": "Mg2Ir3Ge2", "space_group": "R-3m", "property": "relaxed structure and formation energy", "method": {"name": "r²SCAN", "program": "our DFT code", "known_error": "On alloys and other crystals with few anions or none in our tests, it missed measured formation enthalpies by 0.05 eV per atom and volumes by 1.5% on average. Its competing phases and elements may have used any of our builds. Put on one zero, their energies agreed within 0.13 meV per atom in nine of ten, but about one magnetic run in fifty ended in another state."}, "notes": ["A learned potential took the relaxation's first steps, and DFT finished it. No distortion of lower symmetry was looked for, except any that an order of spins or orbitals brings, so the crystal may be unstable against one.", "The values with spin–orbit coupling rest on a further run, with no atom moved. All the others leave it out. In our tests on six compounds, our DFT code and VASP differed by 0.01 eV per atom on average in the coupling's effect on the formation energy.", "The hull is built from a list of measured and predicted phases of these elements, in the same method. Most of those were relaxed by a learned potential and then loosely by DFT, which in a few left the potential's cell as it was.", "In our tests the cohesive energies of 22 transition metals missed by 0.4 eV per atom on average, and a compound carries its elements' errors in proportion.", "The states at the Fermi level are averaged over about 0.1 eV.", "A label such as Ir1 counts that element's sites, in the structure's order.", "The formation energy is relative to hcp Mg, fcc Ir and diamond Ge.", "Our list of phases has no other structure of this formula, so none was compared."], "structure": {"cell": {"a": 4.284, "c": 20.906}, "sites": [["Mg", "6c", 0, 0, 0.1309], ["Ir", "3a", 0, 0, 0], ["Ir", "6c", 0, 0, 0.2644], ["Ge", "6c", 0, 0, 0.391]], "relaxed_in": "r²SCAN", "before_relaxation": {"source": "a calculated one from the Alexandria database", "space_group": "R-3m", "cell": {"a": 4.323, "c": 21.08}, "sites": [["Mg", "6c", 0, 0, 0.1314], ["Ir", "3a", 0, 0, 0], ["Ir", "6c", 0, 0, 0.2642], ["Ge", "6c", 0, 0, 0.391]]}}, "values": {"formation_energy_eV_per_atom": -0.419, "energy_above_hull_meV_per_atom": 56, "cohesive_energy_eV_per_atom": 5.07, "band_gap_eV": 0.0, "states_at_fermi_level_per_eV_per_atom": 0.44, "unenhanced_sommerfeld_coefficient_mJ_per_K2_per_mol_of_atoms": 1.04, "density_g_per_cm3": 11.55, "volume_Å3_per_atom": 15.82, "magnetic_order": "none", "formation_energy_with_spin_orbit_eV_per_atom": -0.399, "band_gap_with_spin_orbit_eV": 0.0, "states_at_fermi_level_with_spin_orbit_per_eV_per_atom": 0.44, "dimensions_of_bonding": 3, "is_polar": false, "nearest_neighbours_Å": {"Ir–Ge": 2.48, "Mg–Ir": 2.74}, "neighbours": {"Mg": "5 Ir (1 at 2.74 and 4 at 2.79 Å), 3 Mg at 2.89 Å and 3 Ge at 2.91 Å", "Ir1": "2 Mg at 2.74 Å, 6 Ge at 2.75 Å and 6 Ir at 2.86 Å", "Ir2": "4 Ge (3 at 2.48 and 1 at 2.65 Å), 4 Mg at 2.79 Å and 3 Ir at 2.86 Å", "Ge": "7 Ir (3 at 2.48, 1 at 2.65 and 3 at 2.75 Å) and 3 Mg at 2.91 Å"}, "shortest_distances_of_other_pairs_Å": {"Ge–Ge": 3.45}, "lowest_mixture_of_other_formulas": [{"formula": "Mg4Ir7Ge6", "space_group": "Im-3m", "share_of_atoms": 0.486, "formation_energy_eV_per_atom": -0.48, "structure_is_from": "Alexandria"}, {"formula": "Mg2Ir3Ge", "space_group": "P-3m1", "share_of_atoms": 0.343, "formation_energy_eV_per_atom": -0.44, "structure_is_from": "our own calculations"}, {"formula": "MgIrGe", "space_group": "Pnma", "share_of_atoms": 0.171, "formation_energy_eV_per_atom": -0.531, "structure_is_from": "OQMD"}], "energy_above_that_mixture_meV_per_atom": 56}, "notes_on_the_results": {"notes": ["No lower state came from starting with parallel or opposed spins."]}, "run_times": {"relaxation_and_ground_state": ["The learned potential PET-MAD, first guess at the structure, which DFT may not use (7 atoms): 11 s on 4 vCPUs (Intel Xeon).", "Our DFT code, r²SCAN single point, 7 runs: from 8 s (7 atoms, 108 k-points, spin-polarised) to 16 s (14 atoms, 128 k-points, spin-polarised, light settings) on 4 vCPUs (AMD EPYC), summing to 82 s.", "Our DFT code, r²SCAN single point, 2 runs (14 atoms, 128 k-points, spin-polarised, light settings): 11 to 14 s each on 16 vCPUs (AMD EPYC).", "Our DFT code, r²SCAN relaxation (7 atoms, 392 k-points, 6 steps): 19 s on 4 vCPUs (AMD EPYC).", "Our DFT code, r²SCAN relaxation (7 atoms, 864 k-points, 4 steps): 9 s on 16 vCPUs (AMD EPYC).", "Our DFT code, r²SCAN single point with band energies (7 atoms, 500 k-points, bands at 213 k-points): 16 s on 4 vCPUs (AMD EPYC).", "Our DFT code, r²SCAN single point with density of states (7 atoms, 196 k-points, 1,568-point k-mesh for the density of states): 10 s on 4 vCPUs (AMD EPYC).", "Our DFT code, r²SCAN+SOC single point with density of states (7 atoms, 196 k-points, 1,568-point k-mesh for the density of states): 15 s on 16 vCPUs (AMD EPYC).", "Together these used 22 vCPU-minutes."]}}